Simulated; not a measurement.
{"formula": "Sr2Ir2Cu", "space_group": "Immm", "property": "electric field gradients and quadrupole couplings", "method": {"name": "r²SCAN", "program": "dft", "known_error": "These runs use's own PAW data, which differ from the ground state's."}, "notes": ["The gradients are for atoms at rest. Vzz is the tensor's principal value of largest size. A coupling is the size of eQVzz/h, for the isotope's tabulated quadrupole moment Q (Stone, IAEA, INDC(NDS)-0833, 2021).", "Spin–orbit coupling is left out, which can move the gradients at and beside Ir. In our tests it moved some heavy elements' by next to nothing, and Bi's in Bi₂Se₃ by over half."], "caution": "Some of these results are doubtful; see the notes after them.", "values": {"sites": {"Sr": {"Vzz_1e21_V_per_m2": -7.73, "asymmetry": 0.89, "isotope": "87Sr", "quadrupole_coupling_size_MHz": 57.0, "highest_NQR_line_MHz": 8.87}, "Ir": {"Vzz_1e21_V_per_m2": 8.59, "asymmetry": 0.2, "Vzz_axis": "along c", "isotope": "191Ir", "quadrupole_coupling_size_MHz": 169, "highest_NQR_line_MHz": 85.3}, "Cu": {"Vzz_1e21_V_per_m2": -5.34, "asymmetry": 0.56, "isotope": "63Cu", "quadrupole_coupling_size_MHz": 28.4, "highest_NQR_line_MHz": 14.9}}}, "structure": {"cell": {"a": 4.583, "b": 5.055, "c": 9.634}, "sites": [["Sr", "4i", 0, 0, 0.3093], ["Ir", "4g", 0, 0.255, 0], ["Cu", "2b", 0, 0.5, 0.5]], "relaxed_in": "r²SCAN", "starting_structure": "a calculated one from the Alexandria database"}, "ground_state": {"method": "r²SCAN", "program": "dft", "energy_above_hull_meV_per_atom": 15, "magnetic_order": "none"}, "notes_on_the_results": {"notes": ["At Ir, a coarser mesh of k-points changes the gradient by 17%.", "By Löwdin's projections in the DFT code, Ir's d orbitals hold 8.07 electrons, and dxy + dx²−y² − (dxz + dyz)/2 − dz² is −0.31, with z along the axis of Vzz. These counts move charge from anions to cations, so they compare only between sites with like neighbours, and to about 0.03 electron. A positive imbalance makes Vzz more positive, but uneven p orbitals, which aren't counted, often outweigh it.", "The gradient at Ir is less sure than the known error says.", "At Sr and Cu, a coarser mesh of k-points may change the gradient by up to a quarter, or by 0.04 × 10²¹ V/m² where it is small.", "Where the asymmetry is near 1, Vzz's sign and axis say little."]}, "run_times": {"this_property": ["r²SCAN single point with electric field gradients (5 atoms, 3,888 k-points): 90 s on 4 vCPUs (Intel Xeon).", "r²SCAN single point with electric field gradients on a coarser k-mesh as a check (5 atoms, 2,000 k-points): 44 s on 4 vCPUs (Intel Xeon).", "r²SCAN single point (5 atoms, 864 k-points): 26 s on 4 vCPUs (AMD EPYC).", "Together these used 11 vCPU-minutes."]}}